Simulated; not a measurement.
{"formula": "SrPdAuGe2", "space_group": "I-4m2", "property": "electric field gradients and quadrupole couplings", "method": {"name": "r²SCAN", "program": "our DFT code", "known_error": "These runs use's own PAW data, which differ from the ground state's."}, "notes": ["The gradients are for atoms at rest. Vzz is the tensor's principal value of largest size. A coupling is the size of eQVzz/h, for the isotope's tabulated quadrupole moment Q (Stone, IAEA, INDC(NDS)-0833, 2021).", "Spin–orbit coupling is left out, which can move the gradients at and beside Au. In our tests it moved some heavy elements' by next to nothing, and Bi's in Bi₂Se₃ by over half."], "caution": "Some of these results are doubtful; see the notes after them.", "structure": {"cell": {"a": 4.476, "c": 10.273}, "sites": [["Sr", "2a", 0, 0, 0], ["Pd", "2c", 0, 0.5, 0.25], ["Au", "2d", 0, 0.5, 0.75], ["Ge", "4e", 0, 0, 0.3754]], "relaxed_in": "r²SCAN", "starting_structure": "a calculated one from the Alexandria database"}, "values": {"sites": {"Sr": {"Vzz_1e21_V_per_m2": -0.98, "asymmetry": 0.0, "isotope": "87Sr", "quadrupole_coupling_size_MHz": 7.23, "highest_NQR_line_MHz": 1.2}, "Pd": {"Vzz_1e21_V_per_m2": 2.19, "asymmetry": 0.0, "isotope": "105Pd", "quadrupole_coupling_size_MHz": 34.9, "highest_NQR_line_MHz": 10.5}, "Au": {"Vzz_1e21_V_per_m2": 4.68, "asymmetry": 0.0, "Vzz_axis": "along c", "isotope": "197Au", "quadrupole_coupling_size_MHz": 61.9, "highest_NQR_line_MHz": 30.9}, "Ge": {"Vzz_1e21_V_per_m2": 5.42, "asymmetry": 0.5, "isotope": "73Ge", "quadrupole_coupling_size_MHz": 25.7, "highest_NQR_line_MHz": 4.19}}}, "ground_state": {"method": "r²SCAN", "program": "our DFT code", "energy_above_hull_meV_per_atom": 11, "magnetic_order": "none"}, "notes_on_the_results": {"notes": ["By Löwdin's projections in our DFT code, Au's d orbitals hold 9.58 electrons, and dxy + dx²−y² − (dxz + dyz)/2 − dz² is 0.00, with z along the axis of Vzz. These counts move charge from anions to cations, so they compare only between sites with like neighbours, and to about 0.03 electron. A positive imbalance makes Vzz more positive, but uneven p orbitals, which aren't counted, often outweigh it.", "The gradient at Pd is what is left of large parts that cancel. In our repeats of gradients over 0.3 × 10²¹ V/m² that passed our other checks, our DFT code's and VASP's sizes differed by over a quarter at 3 of 36 sites of Pd.", "The gradient at Au is less sure than the known error says. Those of linear gold(I) were 11 to 38% too small, and those of square-planar gold(III) up to 1.9 mm/s off, most of all where the measured one is near zero.", "At Sr, Pd and Ge, a coarser mesh of k-points may change the gradient by up to a quarter, or by 0.04 × 10²¹ V/m² where it is small."]}, "run_times": {"this_property": ["Our DFT code, r²SCAN single point with electric field gradients (5 atoms, 3,888 k-points): 1.7 min on 4 vCPUs (Intel Xeon).", "Our DFT code, r²SCAN single point with electric field gradients on a coarser k-mesh as a check (5 atoms, 2,025 k-points): 62 s on 4 vCPUs (Intel Xeon).", "Our DFT code, r²SCAN single point (5 atoms, 864 k-points): 22 s on 4 vCPUs (AMD EPYC).", "Together these used 12 vCPU-minutes."]}}